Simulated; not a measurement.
{"formula": "TiSi2", "space_group": "Fddd", "property": "relaxed structure and ground state", "method": {"name": "RPBE", "program": "dft", "in_general": "The crystal is relaxed with density functional theory in a plane-wave PAW code, using RPBE, a GGA functional, with spin. DFT starts from a learned potential's guess (PET-MAD or PET-OMat) where that lies near the starting structure, and from the starting structure too where the guess goes far. A few collinear magnetic orders are tried wherever a moment survives, and the relaxation keeps the starting symmetry unless such an order lowers it. All this is at 0 K, for perfectly ordered crystals, without zero-point energy, spin–orbit coupling, a Hubbard U or long-range dispersion forces."}, "values": {"volume_Å3_per_atom": 14.44, "density_g_per_cm3": 3.99, "formation_energy_eV_per_atom": -0.517, "band_gap_eV": 0.0, "magnetic_order": "none"}, "structure": {"origin_choice": 2, "cell": {"a": 4.837, "b": 8.325, "c": 8.606}, "sites": [["Ti", "8a", 0.125, 0.125, 0.125], ["Si", "16f", 0.125, 0.4623, 0.125]], "relaxed_in": "RPBE", "starting_structure": "a measured one from the Crystallography Open Database", "before_relaxation": {"space_group": "Fddd", "origin_choice": 2, "cell": {"a": 4.8, "b": 8.268, "c": 8.552}, "sites": [["Ti", "8a", 0.125, 0.125, 0.125], ["Si", "16f", 0.125, 0.4617, 0.125]]}}, "measured": ["Measured at an unlisted temperature: a = 4.800 Å, b = 8.268 Å and c = 8.552 Å (Materials Research Society Symposia Proceedings 646 N4.3.1, 2001; COD 1532210). The relaxed volume is 2.1% larger. In the measured cell, the relaxed fractional coordinates put every atom within 0.01 Å of its measured place."], "notes_on_the_results": {"notes": ["Relaxed TiSi₂: space group Fddd, 6 atoms in the primitive cell, 14.44 Å³ per atom, 3.99 g/cm³", "Neighbours: Ti has 10 Si (4 at 2.57, 4 at 2.77 and 2 at 2.81 Å) and 4 Ti at 3.23 Å. Si has 5 Si (2 at 2.55, 1 at 2.71 and 2 at 2.82 Å) and 5 Ti (2 at 2.57, 2 at 2.77 and 1 at 2.81 Å).", "Formation energy: −0.517 eV per atom, from hcp Ti (space group P6_3/mmc) and Si (space group Fd-3m).", "Magnetism: no moments. No lower state came from starting with parallel spins.", "Band gap (RPBE): none, so it is a metal. The density of states at the Fermi level, averaged over about 0.1 eV, is 0.39 per eV per atom."]}, "run_times": {"this_calculation": ["RPBE single point, 5 runs (6 atoms): from 3 s (360 k-points, light settings) to 10 s (360 k-points, spin-polarised, light settings) on 4 vCPUs (Intel Xeon), summing to 29 s.", "RPBE relaxation (6 atoms, 8×8×8 k-mesh, 7 steps): 28 s on 4 vCPUs (Intel Xeon).", "RPBE relaxation (6 atoms, 10×10×10 k-mesh, 4 steps): 5 s on 16 vCPUs (AMD EPYC).", "RPBE single point with band energies (6 atoms, 8×8×8 k-mesh, bands at 428 k-points): 4 s on 4 vCPUs (AMD EPYC).", "Together these used 5.4 vCPU-minutes."]}}